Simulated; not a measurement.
{"formula": "Ba2YbRuO6", "space_group": "Fm-3m", "property": "Bader charges", "method": {"name": "r²SCAN, with Bader's analysis of the density", "program": "our DFT code", "known_error": "In our tests on over 100 crystals, our DFT code's and VASP's mean charges of an element differed by 0.01 e in the median, and by about 0.3 e at most, in perchlorates, where our DFT code's match a calculation with all the electrons."}, "notes": ["A Bader charge is not an oxidation state: in a salt it's usually smaller, and in an alloy it also counts how the atoms share the space.", "Our own script averages the atoms' charges, and gives any maximum of the density on a bond between two like atoms of a non-metal or metalloid to those atoms.", "The values leave out spin–orbit coupling.", "The remaining notes are on the crystal's structure and ground state.", "r²SCAN binds trivalent Yb too weakly, by about 0.6 eV for each Yb atom beyond its usual error, and divalent YbCl₂ by 0.4, in our tests against measurement. It also puts Yb's filled 4f levels too high, which narrows the gap of a compound of divalent Yb or closes it.", "Beside the open 4f shell of trivalent Ce, Eu or Yb, the gap in r²SCAN usually opens at the 4f levels, and was 4 to 8 times too narrow in our tests on five oxides.", "r²SCAN can choose the wrong magnetic order, or give one to a crystal that really has none."], "caution": "The crystal's structure or ground state is in some doubt; see the notes after the results.", "structure": {"cell": {"a": 8.292}, "sites": [["Ba", "8c", 0.25, 0.25, 0.25], ["Yb", "4a", 0, 0, 0], ["Ru", "4b", 0.5, 0.5, 0.5], ["O", "24e", 0.264, 0, 0]], "relaxed_in": "r²SCAN", "starting_structure": "a calculated one from the Materials Project"}, "values": {"mean_charges_e": {"Ba": 1.58, "Yb": 2.11, "Ru": 2.13, "O": -1.24}, "mean_basin_volumes_Å3": {"Ba": 22.1, "Yb": 11.5, "Ru": 9.6, "O": 12.9}}, "ground_state": {"method": "r²SCAN", "program": "our DFT code", "energy_above_hull_meV_per_atom": 0, "magnetic_order": "antiferromagnetic"}, "notes_on_the_results": {"notes": ["The remaining notes are on the crystal's structure and ground state.", "A distortion to a lower symmetry shifts atoms by up to 0.02 Å, which is averaged out in the structure that is given.", "The ground state leaves out spin–orbit coupling, which is strong on Ru, and can change or remove the moments, and with them the order and any gap."]}, "run_times": {"this_property": ["Our DFT code, r²SCAN single point with Bader charges (20 atoms, 150 k-points, spin-polarised): 2.3 min on 16 vCPUs (AMD EPYC)."]}}